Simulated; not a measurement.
{"series": "Sr on Zn in InGaZnO₄", "what_changes": "the dopant's concentration, and with it the shape of its ordered array", "about": "These values are gathered from the members' own records, and the series may have further members that aren't given here. A pair of members is compared in the methods that have both. The methods disagree on it if two put it in opposite orders, each by more than any stated margin, and it's otherwise too close to tell if one is within that margin. Signs are counted likewise. A percentage is null where the mean size is within the margin. Agreement between methods doesn't show that they're right.", "quantities": [{"quantity": "free electrons for each dopant, with holes negative", "methods_and_checks": ["Plane-wave PAW calculations in VASP 6.6.1 (our patched build) of ordered supercells with the undoped lattice, on r²SCAN's structures (with rVV10 in a layered host), with no spin–orbit coupling. Our own script unfolds their bands onto the host's."], "members": [{"member": "6.25% of the Zn sites (7.7×10²⁰ cm⁻³)", "r²SCAN": 0.0, "TASK": 0.0, "LAK": 0.0}, {"member": "11.1% of the Zn sites (1.4×10²¹ cm⁻³)", "HSE06": 0.0, "r²SCAN": 0.0, "TASK": 0.0, "LAK": 0.0}, {"member": "25% of the Zn sites (3.1×10²¹ cm⁻³)", "note": "In HSE06 other states lie between the host's edges, so the cell's own gap is narrower.", "HSE06": 0.0, "r²SCAN": 0.0, "TASK": 0.0, "LAK": 0.0}], "agreement": {"margin": 0.15, "all methods": {"on_each_member's_sign": {"agree": 0, "disagree": 0, "too_close_to_tell": 3}, "on_each_pair's_order": {"agree": 0, "disagree": 0, "too_close_to_tell": 3}}, "TASK against r²SCAN": {"on_each_member's_sign": {"agree": 0, "disagree": 0, "too_close_to_tell": 3}, "on_each_pair's_order": {"agree": 0, "disagree": 0, "too_close_to_tell": 3}, "mean_difference": 0.0, "mean_absolute_difference_as_percent_of_the_mean_size": null, "mean_absolute_difference_in_changes_between_members_as_percent_of_their_mean_size": null}, "LAK against r²SCAN": {"on_each_member's_sign": {"agree": 0, "disagree": 0, "too_close_to_tell": 3}, "on_each_pair's_order": {"agree": 0, "disagree": 0, "too_close_to_tell": 3}, "mean_difference": 0.0, "mean_absolute_difference_as_percent_of_the_mean_size": null, "mean_absolute_difference_in_changes_between_members_as_percent_of_their_mean_size": null}, "HSE06 against r²SCAN": {"on_each_member's_sign": {"agree": 0, "disagree": 0, "too_close_to_tell": 2}, "on_each_pair's_order": {"agree": 0, "disagree": 0, "too_close_to_tell": 1}, "mean_difference": 0.0, "mean_absolute_difference_as_percent_of_the_mean_size": null, "mean_absolute_difference_in_changes_between_members_as_percent_of_their_mean_size": null}}}, {"quantity": "the gap between the cell's own filled and empty bands, at the undoped lattice, in eV", "methods_and_checks": ["Plane-wave PAW calculations in VASP 6.6.1 (our patched build) of ordered supercells with the undoped lattice, on r²SCAN's structures (with rVV10 in a layered host), with no spin–orbit coupling. Our own script unfolds their bands onto the host's. It's over the k-points that were run, and counts the dopant's own bands. It's negative where they overlap, and isn't given where the carriers are clearly free or a band is partly filled. "], "members": [{"member": "6.25% of the Zn sites (7.7×10²⁰ cm⁻³)", "r²SCAN": 1.83, "TASK": 2.754, "LAK": 2.062}, {"member": "11.1% of the Zn sites (1.4×10²¹ cm⁻³)", "HSE06": 3.138, "r²SCAN": 1.902, "TASK": 2.83, "LAK": 2.136}, {"member": "25% of the Zn sites (3.1×10²¹ cm⁻³)", "note": "In HSE06 other states lie between the host's edges, so the cell's own gap is narrower.", "HSE06": 3.313, "r²SCAN": 2.138, "TASK": 3.107, "LAK": 2.385}], "agreement": {"margin": 0.01, "all methods": {"on_each_member's_sign": {"agree": 3, "disagree": 0}, "on_each_pair's_order": {"agree": 3, "disagree": 0}}, "TASK against r²SCAN": {"on_each_member's_sign": {"agree": 3, "disagree": 0}, "on_each_pair's_order": {"agree": 3, "disagree": 0}, "mean_difference": 0.94, "mean_absolute_difference_as_percent_of_the_mean_size": 48.1, "mean_absolute_difference_in_changes_between_members_as_percent_of_their_mean_size": 14.6}, "LAK against r²SCAN": {"on_each_member's_sign": {"agree": 3, "disagree": 0}, "on_each_pair's_order": {"agree": 3, "disagree": 0}, "mean_difference": 0.238, "mean_absolute_difference_as_percent_of_the_mean_size": 12.1, "mean_absolute_difference_in_changes_between_members_as_percent_of_their_mean_size": 4.9}, "HSE06 against r²SCAN": {"on_each_member's_sign": {"agree": 2, "disagree": 0}, "on_each_pair's_order": {"agree": 1, "disagree": 0}, "mean_difference": 1.21, "mean_absolute_difference_as_percent_of_the_mean_size": 59.7, "mean_absolute_difference_in_changes_between_members_as_percent_of_their_mean_size": 25.8}}}, {"quantity": "the change in the gap between the host's band edges, at the undoped lattice, in eV", "methods_and_checks": ["Plane-wave PAW calculations in VASP 6.6.1 (our patched build) of ordered supercells with the undoped lattice, on r²SCAN's structures (with rVV10 in a layered host), with no spin–orbit coupling. Our own script unfolds their bands onto the host's. None of these functionals has the carriers' dynamical screening, which narrows a real doped crystal's gap, and only the hybrid has part of their exchange. The gap's narrowing by carriers missed our check: for Si in β-Ga₂O₃ and Zn in GaAs, HSE06 gave only about 12% of that inferred from measurements, and the meta-GGAs about 5%. For 11 isovalent dopants in tetrahedral hosts and In₂O₃, HSE06's change of gap, with the lattice free, always had the measured sign, and a median error of 0.02 eV, or 18% (15 to 34% in the meta-GGAs). It missed our check on the differences between one host's dopants. The array's shape matters. For 147 dopants in two shapes of cell, scaled to one concentration, r²SCAN's change of gap differed by a median of 0.012 eV (28% of it), and for one in ten by over 0.04 eV, or more than its own size. The edges are the host's own, at 0.33 of the way from Γ to Z and at Γ, and each is the mean of any states that the dopant splits, at one k-point of the cell. Its own states, a split-off one or another valley may lie further into the gap."], "members": [{"member": "6.25% of the Zn sites (7.7×10²⁰ cm⁻³)", "r²SCAN": 0.085, "TASK": 0.082, "LAK": 0.085}, {"member": "11.1% of the Zn sites (1.4×10²¹ cm⁻³)", "HSE06": 0.144, "r²SCAN": 0.154, "TASK": 0.16, "LAK": 0.155}, {"member": "25% of the Zn sites (3.1×10²¹ cm⁻³)", "note": "In HSE06 other states lie between the host's edges, so the cell's own gap is narrower.", "HSE06": 0.392, "r²SCAN": 0.434, "TASK": 0.469, "LAK": 0.441}], "agreement": {"margin": 0.01, "all methods": {"on_each_member's_sign": {"agree": 3, "disagree": 0}, "on_each_pair's_order": {"agree": 3, "disagree": 0}}, "TASK against r²SCAN": {"on_each_member's_sign": {"agree": 3, "disagree": 0}, "on_each_pair's_order": {"agree": 3, "disagree": 0}, "mean_difference": 0.0127, "mean_absolute_difference_as_percent_of_the_mean_size": 6.5, "mean_absolute_difference_in_changes_between_members_as_percent_of_their_mean_size": 10.9}, "LAK against r²SCAN": {"on_each_member's_sign": {"agree": 3, "disagree": 0}, "on_each_pair's_order": {"agree": 3, "disagree": 0}, "mean_difference": 0.00267, "mean_absolute_difference_as_percent_of_the_mean_size": 1.2, "mean_absolute_difference_in_changes_between_members_as_percent_of_their_mean_size": 2.0}, "HSE06 against r²SCAN": {"on_each_member's_sign": {"agree": 2, "disagree": 0}, "on_each_pair's_order": {"agree": 1, "disagree": 0}, "mean_difference": -0.026, "mean_absolute_difference_as_percent_of_the_mean_size": 8.8, "mean_absolute_difference_in_changes_between_members_as_percent_of_their_mean_size": 11.4}}}, {"quantity": "the change in the gap once the lattice is free, in eV", "methods_and_checks": ["Plane-wave PAW calculations in VASP 6.6.1 (our patched build) of ordered supercells with the undoped lattice, on r²SCAN's structures (with rVV10 in a layered host), with no spin–orbit coupling. Our own script unfolds their bands onto the host's. None of these functionals has the carriers' dynamical screening, which narrows a real doped crystal's gap, and only the hybrid has part of their exchange. The gap's narrowing by carriers missed our check: for Si in β-Ga₂O₃ and Zn in GaAs, HSE06 gave only about 12% of that inferred from measurements, and the meta-GGAs about 5%. For 11 isovalent dopants in tetrahedral hosts and In₂O₃, HSE06's change of gap, with the lattice free, always had the measured sign, and a median error of 0.02 eV, or 18% (15 to 34% in the meta-GGAs). It missed our check on the differences between one host's dopants. The array's shape matters. For 147 dopants in two shapes of cell, scaled to one concentration, r²SCAN's change of gap differed by a median of 0.012 eV (28% of it), and for one in ten by over 0.04 eV, or more than its own size. The edges are the host's own, at 0.33 of the way from Γ to Z and at Γ, and each is the mean of any states that the dopant splits, at one k-point of the cell. Its own states, a split-off one or another valley may lie further into the gap. To that is added the undoped host's change of gap, in r²SCAN, under the strain that would free the doped cell."], "members": [{"member": "6.25% of the Zn sites (7.7×10²⁰ cm⁻³)", "r²SCAN": 0.035, "TASK": 0.032, "LAK": 0.035}, {"member": "11.1% of the Zn sites (1.4×10²¹ cm⁻³)", "HSE06": 0.057, "r²SCAN": 0.068, "TASK": 0.074, "LAK": 0.069}, {"member": "25% of the Zn sites (3.1×10²¹ cm⁻³)", "note": "In HSE06 other states lie between the host's edges, so the cell's own gap is narrower.", "HSE06": 0.188, "r²SCAN": 0.231, "TASK": 0.265, "LAK": 0.237}], "agreement": {"margin": 0.01, "all methods": {"on_each_member's_sign": {"agree": 3, "disagree": 0}, "on_each_pair's_order": {"agree": 3, "disagree": 0}}, "TASK against r²SCAN": {"on_each_member's_sign": {"agree": 3, "disagree": 0}, "on_each_pair's_order": {"agree": 3, "disagree": 0}, "mean_difference": 0.0123, "mean_absolute_difference_as_percent_of_the_mean_size": 12.9, "mean_absolute_difference_in_changes_between_members_as_percent_of_their_mean_size": 18.9}, "LAK against r²SCAN": {"on_each_member's_sign": {"agree": 3, "disagree": 0}, "on_each_pair's_order": {"agree": 3, "disagree": 0}, "mean_difference": 0.00233, "mean_absolute_difference_as_percent_of_the_mean_size": 2.1, "mean_absolute_difference_in_changes_between_members_as_percent_of_their_mean_size": 3.1}, "HSE06 against r²SCAN": {"on_each_member's_sign": {"agree": 2, "disagree": 0}, "on_each_pair's_order": {"agree": 1, "disagree": 0}, "mean_difference": -0.027, "mean_absolute_difference_as_percent_of_the_mean_size": 18.1, "mean_absolute_difference_in_changes_between_members_as_percent_of_their_mean_size": 19.6}}}, {"quantity": "the lattice's mean linear strain over the dopants' density, in Å³", "methods_and_checks": ["r²SCAN in VASP 6.6.1 (our patched build): the stress of an ordered supercell, relaxed at the undoped lattice, over the host's stiffness. Against measured lattices, for 17 dopants in Si, Ge, diamond, GaAs, GaSb and two oxides, the median error in the strain over the dopants' density was 0.25 Å³, or 9%, with every sign right, which passed our check. In those oxides, Nb's in SrTiO₃ was 1% too large, and Sn's in In₂O₃ 37% too small. It has no layered host."], "members": [{"member": "6.25% of the Zn sites (7.7×10²⁰ cm⁻³)", "r²SCAN": 4.7}, {"member": "11.1% of the Zn sites (1.4×10²¹ cm⁻³)", "r²SCAN": 4.65}, {"member": "25% of the Zn sites (3.1×10²¹ cm⁻³)", "note": "In HSE06 other states lie between the host's edges, so the cell's own gap is narrower.", "r²SCAN": 4.89}]}]}